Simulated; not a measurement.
{"film": "amorphous In–Zn oxide (In:Zn = 1:3)", "defect": "one H in an oxygen vacancy", "series": "Single H atoms in oxygen vacancies in amorphous In–Zn oxide (In:Zn = 1:3), from site to site", "method": "Plane-wave PAW DFT in our DFT code, at the one k-point (¼, ¼, ¼) and at the film's own fixed lattice. r²SCAN found the structures, with the middle of a smooth cutoff at 330 eV in the searches and then at 540 eV. HSE06, DD-PBE0 and HISS are single points at those structures, at 510 eV. DD-PBE0 has 1/ε∞ = 0.252 of exact exchange, by the film's calculated ε∞, and HISS is a double range-separated hybrid. An even number of electrons was relaxed without spin, and then tested for a lower magnetic state in r²SCAN, but in the hybrids only at saddles with a narrow gap. \"HSE06, relaxed\" is no single point, but has each structure converged again in HSE06. At each charge DFT relaxed starting structures about the site, and for a full shell that stayed there a learned potential proposed more. The lowest form at the site was taken, which needn't be the lowest in the cell. Where hops were searched, it then settled, step by step, into any lower minimum that it reaches with its electrons kept, either over less than 0.2 eV or, if that minimum is no hop away, by a way no higher than its lowest hop. Values are for the settled form unless they say otherwise. Only forms with the H on metal were searched, and a hydroxyl beside trapped electrons may lie lower. Further electrons count as the defect's if a metal within 4.2 Å of the H has a good share of them, so their trap may be a new bond beside it. Some starts at −1 moved metals or an O by 1 to 3 Å to make room for one, and how fast such a form arises is unknown. The learned potential followed up only the first round of those starts, and only where that gave a new or lower form. A formation energy has the Fermi level at the conduction edge, counts O from ½O₂ and H from ½H₂ at rest, and has Kumagai and Oba's correction for a charge's images. A level (q/q′) is the Fermi level at which those charges tie. Levels are counted from the same method's conduction edge in the perfect cell, with its atoms at rest, so a negative one is in the gap and a positive one in the band. That edge is at Γ, from a 2×2×2 mesh. Electrons that spread over more than a quarter of the atoms are the band's, and give no value. Atoms' shares and charges, lengths and harmonic wavenumbers are r²SCAN's. A free energy adds the ideal gas and three modes for each atom that comes or goes, and no other change in the film's vibrations or edges. To see whether the glass itself had relaxed, each full shell's form was undone, with any missing O put back in the best of up to 25 holes. A form one hop away wasn't, and may include such a gain. It's the end of one of the lowest few hops, and others may end lower. In, Ga and Zn count as bonded to O within 2.65, 2.35 and 2.5 Å, and to H within 2.45, 2.2 and 2.25. A bond to O is broken or made if it passes that by 0.15 Å on both sides. Coordinates are in Å from the O, the vacant site, the H or the middle of two H.", "film's_making": "The film is modelled by 7 cubic, periodic and stoichiometric cells of 153 atoms, with no surface and no hydrogen of their own. A learned potential cooled each from a melt, at 30 K/ps from 1,900 to 700 K, at no pressure. Most compositions were cooled more slowly, but those like this one then tend to crystallise. 3 more of this film's cells were dropped for beginning to crystallise. r²SCAN relaxed the cells to zero pressure, though a cube keeps a shear stress of about 1 GPa, and aged them: it put a vacancy (neutral, and +2) or a proton at each O, or a hydride beside each metal atom, relaxed, undid that and relaxed again, and kept any form that was over 0.04 eV lower with no O–O or metal–metal bond. A wider search can still find lower ones. A sputtered or ALD film isn't made so, and its structure may differ.", "known_errors": "At 34 sites r²SCAN's search was repeated with twice the effort and another seed. Of their 60 forms, 49 kept their energy within 0.05 eV. Seven came out lower, by up to 0.4 eV (about 30% of r²SCAN's gap), and four higher, by up to 0.75. Forms in five compositions were relaxed again in cells eight times as large, in r²SCAN at the lower cutoff and with no new search. Some bare vacancies then gave their electrons to the band, and fell by 0.4 to 1.5 eV (30% of r²SCAN's gap or more), so the small cell can hold forms that a film wouldn't. They were all three neutral ones whose filled level lay within 0.3 eV of the conduction edge, three of 13 from there to 0.7, and seven of nine at +1 within 0.6, but none of 13 deeper forms. With electrons kept at the defect, 39 levels moved by 0.05 eV (root mean square; 4% of that gap), and 81 formation energies by 0.06, but 20 others, in which more than five atoms move over 0.5 Å, by 0.18 (15%). At the same structures, 16 r²SCAN levels differed in VASP by 0.04 eV, and 40 formation energies by 0.07 (root mean squares; 3 and 5% of the gap). From each method's conduction edge, 29 levels lay on average 0.57 eV higher in r²SCAN than in the RPA with G₀W₀'s edge, and 0.40 higher in HSE06 (19 and 14% of G₀W₀'s gap). DD-PBE0's and HISS's differed from the RPA's by 2 and 5% of it (root mean squares), though their gaps are 17% wider. Those tests were made before starts that rearrange the film were added at −1. With about twice the starts, that form's energy then stayed within 0.05 eV at 11 of 16 sites, fell at two, by up to 0.7 eV (about half of r²SCAN's gap), and rose at three, by up to 0.5. In cells eight times as large, 20 forms with two electrons trapped beside one H were relaxed again too. Five of the nine whose filled level lay over r²SCAN's conduction edge or within 0.3 eV of it gave them to the band, but none of 11 deeper ones. With their electrons kept, their levels moved by 0.05 eV (root mean square; 3% of r²SCAN's gap). ", "lab_check": "We found no measured thermodynamic level or formation energy of this defect in an amorphous film, so those and their trends with composition are unchecked. In crystalline ZnO, r²SCAN makes H on an O site a shallow donor, as is observed. Five of hydrogen's harmonic wavenumbers in crystalline ZnO and In₂O₃ were 5.3% from measured ones in r²SCAN (root mean square, with the stretches' anharmonicity taken out), which just misses our bar of 5%. This defect's two were 8% low and 5% high. HSE06's gap of amorphous InGaZnO₄ is 21% under measured ones, and DD-PBE0's and HISS's are 8 to 9% over.", "cell": {"atoms": "In18 Zn54 O81", "side_Å": 12.42, "film's_density_g/cm³": 6.03}, "site": "cell 7, site 83 (InZn3), an O that was chosen at random, apart from its cell's others", "that_O_in_the_perfect_film": {"its_metals_(and_how_many_O_each_has)": "Zn at 1.95 Å (4 O), Zn at 2.02 Å (4 O), Zn at 2.10 Å (4 O), In at 2.14 Å (5 O)", "Bader_charge_e": -1.31, "electron's_potential_energy_over_the_mean_at_O_eV": 0.35, "atoms_within_3.5_Å_xyz": "O 0.00 0.00 0.00; Zn 1.43 1.00 0.86; Zn -0.37 -1.62 -1.14; Zn 0.64 0.94 -1.76; In -2.05 0.37 0.48; O -2.27 -1.35 -0.79; O 2.15 1.64 -0.79; Zn 1.72 -2.01 1.06; O 0.28 -0.73 -2.77; O -1.73 2.45 0.43; O -1.73 0.41 2.54; O 0.62 -3.05 -0.30; O 2.46 -0.31 1.92; O -0.88 1.81 -2.65; O 1.15 2.13 2.45; O 0.42 -2.30 2.56"}, "cell's_gap_eV": {"r²SCAN": 0.84, "HSE06": 1.93, "DD-PBE0": 2.64, "HISS": 2.81, "HSE06, relaxed": 1.99}, "calculated_static_permittivity_in_the_correction": 13.3, "charges": [{"charge": "+1", "starting_structures": "28", "hydrogen_is": "H on metal", "hydrogen": [{"nearest_O_Å": 2.77, "its_metals": "Zn at 1.67 Å (3 O), In at 2.02 Å (4 O)", "Bader_charge_e": -0.47}], "from_the_chosen_site_Å": 0.23, "film's_change": {"furthest_move": "Zn by 0.78 Å", "move_over_0.5_Å": "2 Zn and 1 O", "bonds_broken": "1 Zn–O", "bonds_made": "2 Zn–O"}, "atoms_within_3.5_Å_xyz": "H 0.00 0.00 0.00; Zn 1.33 0.84 0.55; In -1.99 0.24 0.28; Zn 0.89 0.98 -2.33; O -2.16 -1.40 -1.03; Zn -0.56 -1.97 -1.96; O 2.17 1.50 -1.03; Zn 1.73 -2.14 0.76; O -1.66 2.32 0.26; O -1.68 0.26 2.33; O 2.45 -0.41 1.61; O 0.59 -2.99 -0.70; O 1.18 2.03 2.13; O 0.36 -0.70 -3.09; O 0.47 -2.40 2.32; Zn -0.71 2.27 2.41; O -0.80 1.80 -2.82", "H's_wavenumbers_cm⁻¹": [1458, 798, 547], "formation_energy_eV": {"r²SCAN": 2.6, "HSE06": 2.61, "DD-PBE0": 2.93, "HISS": 3.17, "HSE06, relaxed": 2.65}, "of_which_the_images'_correction_in_r²SCAN_eV": 0.11, "to_add_for_a_free_energy_eV": {"for its O, against 0.2 bar of O₂": {"100 °C": -0.38}, "for its H, against 0.05 bar of H₂": {"100 °C": 0.29}, "note": "Those two gases can't be in equilibrium together. In H₂, water sets a far lower potential for O, which wasn't calculated."}}, {"charge": "0", "starting_structures": "2, of which 2 gave electrons to the conduction band", "no_form": "r²SCAN found none here, and the hybrids weren't tried."}, {"charge": "−1", "starting_structures": "58, of which 52 gave electrons to the conduction band, 4 went to another place or bonding and 1 trapped their charge elsewhere in the film", "hydrogen_is": "H on metal", "hydrogen": [{"nearest_O_Å": 2.452, "its_metals": "Zn at 1.62 Å (3 O), Zn at 1.66 Å (3 O)", "Bader_charge_e": -0.42}], "trapped_electrons": {"of_the_highest_filled_level": "Zn with 3 O has 17% (and gains 0.47 e), Zn with 3 O has 14% (and gains 0.44 e), In with 4 O has 6% (and gains 0.24 e)", "closest_of_those_metals": "Zn–Zn at 2.69 Å, against 3.76 in the perfect film"}, "from_the_chosen_site_Å": 2.98, "film's_change": {"furthest_move": "O by 0.93 Å", "move_over_0.5_Å": "1 O and 1 Zn", "bonds_broken": "1 Zn–O"}, "atoms_within_3.5_Å_xyz": "H 0.00 0.00 0.00; Zn 0.12 0.66 1.47; Zn 0.51 -1.58 0.07; O -1.34 -1.85 -0.89; O -0.40 2.39 0.59; In -0.64 2.18 -1.46; O 2.35 -1.27 0.56; O -0.79 0.51 -2.81; O -2.58 -0.12 1.50; O 0.07 -0.78 2.97; Zn 1.23 0.55 -2.76; O 1.82 1.39 2.30; O 2.01 -1.19 -2.37; Zn 3.26 -0.53 -0.93; Zn -1.63 -1.39 -2.74; O 0.21 -3.34 0.97", "H's_wavenumbers_cm⁻¹": [1668, 1236, 507], "trapped_electrons'_Kohn–Sham_level_eV": {"r²SCAN": 0.09, "HSE06": -0.49, "DD-PBE0": -1.15, "HISS": -0.95, "HSE06, relaxed": -0.48}, "formation_energy_eV": {"r²SCAN": 5.21, "HSE06": 4.91, "DD-PBE0": 4.61, "HISS": 5.05, "HSE06, relaxed": 4.86}, "of_which_the_images'_correction_in_r²SCAN_eV": 0.11, "to_add_for_a_free_energy_eV": {"for its O, against 0.2 bar of O₂": {"100 °C": -0.38}, "for its H, against 0.05 bar of H₂": {"100 °C": 0.33}, "note": "Those two gases can't be in equilibrium together. In H₂, water sets a far lower potential for O, which wasn't calculated."}}], "level_(+1/−1)_from_the_conduction_edge_eV": {"r²SCAN": 1.31, "HSE06": 1.15, "DD-PBE0": 0.84, "HISS": 0.94, "HSE06, relaxed": 1.11}, "stable_charge_at_the_conduction_edge,_before_any_hop": {"r²SCAN": "+1", "HSE06": "+1", "DD-PBE0": "+1", "HISS": "+1", "HSE06, relaxed": "+1"}, "those_methods_agree_on_it": true, "formation_energy_of_this_site's_vacancy_with_no_H,_before_any_settling_elsewhere,_by_charge_eV": {"+2": {"r²SCAN": 2.76, "HSE06": 2.95, "DD-PBE0": 3.59, "HISS": 3.93, "HSE06, relaxed": 3.01}, "0": {"r²SCAN": 3.74, "HSE06": 3.57, "DD-PBE0": 3.59, "HISS": 4.09, "HSE06, relaxed": 3.56}}, "energy_of_filling_it_from_H₂,_for_each_H,_with_electrons_at_the_conduction_edge_eV": {"from charge 0 to +1": {"r²SCAN": -1.14, "HSE06": -0.95, "DD-PBE0": -0.66, "HISS": -0.92, "HSE06, relaxed": -0.91}, "from charge +2 to +1": {"r²SCAN": -0.17, "HSE06": -0.34, "DD-PBE0": -0.66, "HISS": -0.75, "HSE06, relaxed": -0.36}}, "notes": ["At charge −1, in r²SCAN, the highest filled level lies over the conduction edge or within 0.3 eV of it, so in a larger cell the band may take its electrons.", "At charge −1, a start whose charge was trapped further off, and so doesn't count as this defect's, lay 0.7 eV lower in the search."], "note_on_the_runs": "A run of rough relaxations has up to four, with the time of all and the steps of the longest.", "run_times": ["rough r²SCAN relaxations of a search, in our DFT code, 15 runs (153 atoms): 54 to 348 s each on 8 vCPUs (AMD EPYC, Intel Xeon).", "relaxations with a learned potential, and not DFT (153 atoms): 6 s on one shared H100.", "rough r²SCAN relaxations of a search, in our DFT code, 14 runs (153 atoms): 175 to 1,557 s each on 4 vCPUs (AMD EPYC, Intel Xeon).", "r²SCAN relaxation and single point, in our DFT code, 3 runs (153 atoms): 232 to 261 s each on 8 vCPUs (AMD EPYC, Intel Xeon).", "single points in HSE06, DD-PBE0, HISS, with the search for lower states, in our DFT code, 2 runs (153 atoms): 34 to 45 s each on one H200.", "HSE06 relaxation and single point, in our DFT code, 2 runs (153 atoms): 20 to 32 s each on one H200.", "r²SCAN force constants by finite differences, in our DFT code, 3 runs (153 atoms): 222 to 328 s each on 8 vCPUs (AMD EPYC, Intel Xeon).", "single points in HSE06, DD-PBE0, HISS, with the search for lower states, in our DFT code (153 atoms): 43 s on one H100.", "HSE06 relaxation and single point, in our DFT code (153 atoms): 23 s on one H100.", "the molecule O₂ in each method, in our DFT code (2 atoms): 72 s on one H200.", "the molecule H₂ in each method, in our DFT code (2 atoms): 55 s on one H200.", "rough r²SCAN relaxations of a search, in our DFT code (153 atoms): 7 s on one H200.", "r²SCAN relaxation and single point, in our DFT code (153 atoms): 12 s on one H200.", "single points in r²SCAN, HSE06, DD-PBE0, HISS, with the search for lower states, in our DFT code (153 atoms): 113 s on one H200.", "single points in HSE06, with the search for lower states, in our DFT code (153 atoms): 38 s on one H200."]}